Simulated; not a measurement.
{"formula": "Ti3Ga2N", "space_group": "P4_132", "property": "orbital make-up of the electronic states", "method": {"name": "r²SCAN, with Löwdin's projections of the states", "program": "our DFT code", "known_error": "In our tests on 61 crystals, our DFT code and VASP agreed within 0.05 eV on a centre and 1 point on a share nine times in ten, but another choice of orbitals often changes a share by 10 to 60% of itself, and typically moves a centre by 0.1 eV, or by 0.3 for an early metal's d and 0.7 for a metal's p."}, "notes": ["Our DFT code projects the states on free atoms' orbitals, made orthogonal by Löwdin's method, and our own script averages over energy, so counts and shares are approximate.", "A shell's centre is the mean energy of the middle 80% of its filled states, over all its element's atoms, and its marks are the means around their 10% and 90% points. Its count includes its share of the bonds, so a formally empty shell has one too.", "What a shell has below the lowest energy that is counted, as in the 2s bands of N, O and F, is left out, so its count can be short.", "Energies are from the Fermi level, and states are counted down to −12 eV, or −17 for Ga 4s. A shell may have gaps between its marks, so its centre is a mean and needn't be a level. Weight in a distant band can pull a mark far out, and the centre too.", "Densities of states are of both spins, and are converged to about 5%, except beside narrow peaks and in dips. Those at the Fermi level are averaged over about 0.1 eV, so beside a steep edge they take in its tail.", "The rest of the states lies in shells that aren't named, such as most elements' outer s, or in no orbital, as between the atoms. Most metals' empty p shells aren't projected on, so their neighbours' counts and shares take in part of that weight."], "values": {"filled_shells": {"Ti 3d": {"electrons_per_atom": 2.8, "centre_eV": -1.69, "lower_mark_eV": -5.3, "upper_mark_eV": -0.2}, "Ga 4s": {"electrons_per_atom": 1.0, "centre_eV": -7.48, "lower_mark_eV": -9.8, "upper_mark_eV": -3.2}, "Ga 4p": {"electrons_per_atom": 2.5, "centre_eV": -3.31, "lower_mark_eV": -7.5, "upper_mark_eV": -1.1}, "N 2p": {"electrons_per_atom": 4.2, "centre_eV": -4.62, "lower_mark_eV": -5.8, "upper_mark_eV": -3.1}}, "states_at_the_fermi_level_per_eV_per_atom": 0.62, "mean_states_per_eV_per_atom_in_ranges_from_the_fermi_level": {"−1.5 to 0 eV": 0.59, "−0.3 to 0 eV": 1.05, "0 to 0.3 eV": 0.39, "0 to 1.5 eV": 0.41}, "shares_at_the_fermi_level_percent": {"Ti 3d": 85, "Ga 4p": 8, "N 2p": 2, "Ga 4s": 1, "the rest": 4}, "states_at_the_fermi_level_per_eV_per_atom_of_its_element": {"Ti 3d": 1.06, "Ga 4s": 0.017, "Ga 4p": 0.14, "N 2p": 0.066}}, "structure": {"cell": {"a": 6.835}, "sites": [["Ti", "12d", 0.125, 0.2098, 0.4598], ["Ga", "8c", 0.0709, 0.0709, 0.0709], ["N", "4a", 0.375, 0.375, 0.375]], "relaxed_in": "r²SCAN", "starting_structure": "a calculated one from the Alexandria database"}, "ground_state": {"method": "r²SCAN", "program": "our DFT code", "energy_above_hull_meV_per_atom": 44, "magnetic_order": "none"}, "notes_on_the_results": {"notes": ["Within 1.5 eV of the Fermi level the density of states, per eV and atom and averaged over about 0.1 eV, is highest (1.20) at −0.25 eV. It stays above half of that from −0.88 to +0.03 eV. Unaveraged, it is under 0.002, as in a gap or a very light band, from about −1.32 to −0.92 eV."]}, "run_times": {"this_property": ["Our DFT code, r²SCAN single point with density of states (24 atoms, 5×5×5 k-mesh, 10×10×10 k-mesh for the density of states): 35 s on 16 vCPUs (AMD EPYC)."]}}